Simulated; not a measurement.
{"formula": "CaPb2UO6", "space_group": "P2_1/c", "property": "orbital make-up of the electronic states", "method": {"name": "r²SCAN, with Löwdin's projections of the states", "program": "our DFT code", "known_error": "In our tests on 61 crystals, our DFT code and VASP agreed within 0.05 eV on a centre and 1 point on a share nine times in ten, but another choice of orbitals often changes a share by 10 to 60% of itself, and typically moves a centre by 0.1 eV, or by 0.3 for an early metal's d and 0.7 for a metal's p."}, "notes": ["Our DFT code projects the states on free atoms' orbitals, made orthogonal by Löwdin's method, and our own script averages over energy, so counts and shares are approximate.", "A shell's centre is the mean energy of the middle 80% of its filled states, over all its element's atoms, and its marks are the means around their 10% and 90% points. Its count includes its share of the bonds, so a formally empty shell has one too.", "What a shell has below the lowest energy that is counted, as in the 2s bands of N, O and F, is left out, so its count can be short.", "Energies are from the valence-band top, and states are counted down to −12 eV, or −17 for Pb 6s. A shell may have gaps between its marks, so its centre is a mean and needn't be a level. Weight in a distant band can pull a mark far out, and the centre too.", "In reality the 5f states of U are much changed by spin–orbit coupling and by correlation, which are left out, so their figures are only a rough guide.", "The shares of the highest filled and the lowest empty state are means over any states that are degenerate with them. Those within 0.3 eV can differ, since a flatter band nearby can outweigh that state.", "The rest of the states lies in shells that aren't named, such as most elements' outer s, or in no orbital, as between the atoms. Most metals' empty p shells aren't projected on, so their neighbours' counts and shares take in part of that weight.", "The empty d shell of Ca is projected on for the shares, and not for the counts.", "The d shells of Ca and U are wide enough to take in part of the neighbours' states, so their weight in the filled states can be too high.", "These states are calculated without spin–orbit coupling, which would split Pb 6p.", "The remaining notes are on the crystal's structure and ground state.", "Where empty 5f levels set the gap, that in r²SCAN can be far narrower than a hybrid functional's, and we haven't tested it against measurement.", "With spin–orbit coupling a gap in r²SCAN is usually too narrow, so it needn't be nearer the real one than the gap without."], "values": {"filled_shells": {"Pb 6s": {"electrons_per_atom": 1.8, "centre_eV": -5.6, "lower_mark_eV": -7.3, "upper_mark_eV": -0.6}, "Pb 6p": {"electrons_per_atom": 0.9, "centre_eV": -2.92, "lower_mark_eV": -4.0, "upper_mark_eV": -1.2}, "U 6d": {"electrons_per_atom": 1.7, "centre_eV": -3.69, "lower_mark_eV": -6.6, "upper_mark_eV": -2.0}, "U 5f": {"electrons_per_atom": 2.5, "centre_eV": -1.98, "lower_mark_eV": -3.1, "upper_mark_eV": -0.8}, "O 2p": {"electrons_per_atom": 4.8, "centre_eV": -2.2, "lower_mark_eV": -4.0, "upper_mark_eV": -0.7}}, "shares_within_0.3_eV_of_the_valence_band_top_percent": {"O 2p": 73, "Pb 6s": 15, "U 5f": 5, "Pb 6p": 2, "U 6d": 1, "the rest": 5}, "shares_within_0.3_eV_of_the_conduction_band_bottom_percent": {"U 5f": 97, "Pb 6p": 1, "O 2p": 1, "Pb 6s": 1}, "shares_of_the_highest_filled_state_percent": {"O 2p": 73, "Pb 6s": 14, "U 5f": 6, "Pb 6p": 1, "the rest": 5}, "shares_of_the_lowest_empty_state_percent": {"U 5f": 97, "Pb 6p": 2, "O 2p": 1}}, "structure": {"cell": {"a": 5.872, "b": 6.17, "c": 10.459, "beta": 123.87}, "sites": [["Ca", "2a", 0, 0, 0], ["Pb", "4e", 0.2437, 0.0493, 0.731], ["U", "2d", 0.5, 0, 0.5], ["O", "4e", 0.1674, 0.1692, 0.4771], ["O", "4e", 0.279, 0.727, 0.4518], ["O", "4e", 0.355, 0.0441, 0.2601]], "relaxed_in": "r²SCAN", "starting_structure": "a calculated one from the Materials Project"}, "ground_state": {"method": "r²SCAN", "program": "our DFT code", "energy_above_hull_meV_per_atom": 61, "magnetic_order": "none"}, "run_times": {"this_property": ["Our DFT code, r²SCAN single point with density of states, 2 runs (20 atoms, 60 k-points, 630-point k-mesh for the density of states): 45 to 58 s each on 16 vCPUs (AMD EPYC).", "Of these, the runs added for the analysis of the shells (methods run: r²SCAN) used 12 vCPU-minutes.", "Of these, the runs added for the analysis of the band edges (methods run: r²SCAN) used 15 vCPU-minutes.", "A calculation may also rest on runs that weren't added for it."]}}